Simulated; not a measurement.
{"formula": "TaCoCuAl", "space_group": "F-43m", "property": "Bader charges", "method": {"name": "r²SCAN, with Bader's analysis of the density", "program": "our DFT code", "known_error": "In our tests on over 100 crystals, our DFT code's and VASP's mean charges of an element differed by 0.01 e in the median, and by about 0.3 e at most, in perchlorates, where our DFT code's match a calculation with all the electrons."}, "notes": ["A Bader charge is not an oxidation state: in a salt it's usually smaller, and in an alloy it also counts how the atoms share the space.", "Our own script averages the atoms' charges, and gives any maximum of the density on a bond between two like atoms of a non-metal or metalloid to those atoms.", "Electrons between the atoms, as in an electride, count as an atom's unless the density has a maximum there.", "The values leave out spin–orbit coupling.", "The remaining notes are on the crystal's structure and ground state.", "r²SCAN puts the magnetic metals Cr, Fe and Co too low in energy beside many of their compounds, so one that has been made can seem unstable, most of all where that element is among its competing phases.", "The ground state's two gaps alone don't show whether spin–orbit coupling has inverted the bands."], "caution": "The crystal's structure or ground state is in some doubt; see the notes after the results.", "structure": {"cell": {"a": 5.969}, "sites": [["Ta", "4a", 0, 0, 0], ["Co", "4c", 0.25, 0.25, 0.25], ["Cu", "4d", 0.75, 0.75, 0.75], ["Al", "4b", 0.5, 0.5, 0.5]], "relaxed_in": "r²SCAN", "starting_structure": "a calculated one from the Open Quantum Materials Database"}, "values": {"mean_charges_e": {"Ta": 1.02, "Co": -1.6, "Cu": -0.96, "Al": 1.54}, "mean_basin_volumes_Å3": {"Ta": 14.3, "Co": 17.0, "Cu": 14.5, "Al": 7.3}}, "ground_state": {"method": "r²SCAN", "program": "our DFT code", "energy_above_hull_meV_per_atom": 120, "magnetic_order": "antiferromagnetic"}, "notes_on_the_results": {"notes": ["The remaining notes are on the crystal's structure and ground state.", "Only some starts reach its moments, and DFT often gives such a metal moments that the real one lacks, so this one's may not be real."]}, "run_times": {"this_property": ["Our DFT code, r²SCAN single point with Bader charges (8 atoms, 864 k-points, spin-polarised): 94 s on 4 vCPUs (AMD EPYC)."]}}